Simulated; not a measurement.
{"formula": "Cs2HgPdCl6", "space_group": "I4/mmm", "property": "large polarons", "method": {"name": "r²SCAN+rVV10, by Fröhlich's model and Feynman's solution of it, from the band masses, the Born charges and the vibrations at Γ, with the response to a field in r²SCAN", "program": "dft", "known_error": "In our tests on six simple semiconductors and halides, the electrons' coupling lay within 20% of the value that follows from measurements in five (listed by Devreese, arXiv:cond-mat/0004497) and was half of it in CuCl (whose measured phonon we took from memory), and holes, edges of d or f bands and compounds of Pb, Bi or Po weren't tested."}, "notes": ["Spin–orbit coupling is left out. Where an edge is made of the levels of Hg, other than s levels, it can change that carrier's mass severalfold, and the other values change with the mass.", "Masses are in electron masses, at the polar phonons' energy from each band edge, and α is the Fröhlich coupling. The model leaves out short-range forces, which can trap a carrier whatever its α.", "Here k is in the reciprocal vectors of the cell that is given.", "The remaining notes are on the crystal's structure and ground state.", "In our tests on compounds of Rh, Ir, Pd, Pt or Au with oxygen or a halogen, the gap in r²SCAN+rVV10 was typically 30 to 50% narrower than HSE06's, which may itself be too wide."], "caution": "Some of these results are doubtful; see the notes after them.", "values": {"electron_frohlich_coupling": 2.89, "electron_polaron_binding_meV": 47, "electron_polaron_mass_m_e": 1.6, "hole_frohlich_coupling": 3.09, "hole_polaron_binding_meV": 50, "hole_polaron_mass_m_e": 2.0, "mean_longitudinal_polar_phonon_meV": 15}, "structure": {"cell": {"a": 7.387, "c": 10.592}, "sites": [["Cs", "4d", 0, 0.5, 0.25], ["Hg", "2a", 0, 0, 0], ["Pd", "2b", 0, 0, 0.5], ["Cl", "4e", 0, 0, 0.2225], ["Cl", "8h", 0.2775, 0.2775, 0]], "relaxed_in": "r²SCAN+rVV10", "starting_structure": "a measured one from the Crystallography Open Database"}, "ground_state": {"method": "r²SCAN+rVV10", "program": "dft", "energy_above_hull_meV_per_atom": 0, "magnetic_order": "none"}, "notes_on_the_results": {"notes": ["ε∞ is 4.84 and ε₀ is 8.49, and 1/ε∞ − 1/ε₀, as a mean over directions, is 0.0899. The longitudinal polar modes that screen most lie between 10 and 41 meV. One mean stands for them only roughly.", "Electrons, at the zone-boundary point k = (0.5, 0.5, 0.5): the conductivity mass is 0.68, and α uses ⟨√m⟩² = 1.0. Summed over the polar modes, α is 2.89, and with a mean phonon of 16 meV the length √(ħ/2mω) is 15.5 Å. The polaron is bound by 47.5 meV, and its mass is 1.6. With the band's anisotropy, the coupling adds to the polaron's mass, to first order, as α = 4.08 would in a round band. By direction and band, the masses run from about 0.26 to 2.9 or more, so one mass stands for them only roughly.", "Holes, at a point near k = (0.03, 0.03, 0.26): the conductivity mass is 0.93, and α uses ⟨√m⟩² = 1.2. Summed over the polar modes, α is 3.09, and with a mean phonon of 16 meV the length √(ħ/2mω) is 14.5 Å. The polaron is bound by 50.2 meV, and its mass is 2.0. With the band's anisotropy, the coupling adds to the polaron's mass, to first order, as α = 3.66 would in a round band. By direction and band, the masses run from about 0.45 to 2.3 or more, so one mass stands for them only roughly.", "Each band within 0.12 eV of an edge is calculated out to 0.4 Å⁻¹ from it, and interpolated smoothly between the calculated directions. The conductivity mass is from the carriers' mean squared speed in those bands, by Boltzmann's weights. Their kT is set to two fifths of the phonons' energy, so that a parabolic band's current would be carried at that energy.", "For the coupling and the range of masses, a band is taken as a parabola in each direction, which understates α and the polaron's mass where it flattens further out. Where it doesn't reach the phonons' energy, the parabola is fitted where it comes nearest to that, and is rough. In the coupling, a split-off band counts by its Boltzmann factor at 300 K, or is left out if it's over 0.04 eV away and flat in some direction. A polaron's mass is the conductivity mass times the factor that Feynman's whole solution gives for the ellipsoid that best fits its band.", "With so narrow a calculated gap, ε∞ and a light band's mass can be far off, and the polarons' values with them."]}, "run_times": {"this_property": ["r²SCAN+rVV10 finite-difference Γ-point phonons with their ground state (10 atoms, 75 k-points): 38 s on 16 vCPUs (AMD EPYC).", "r²SCAN DFPT permittivity and Born charges with their ground state (10 atoms, 75 k-points, 6×6×6 k-mesh for the density and further k-points of its own for the field's response): 55 s on 16 vCPUs (AMD EPYC).", "r²SCAN+rVV10 single point with band energies, 3 runs (10 atoms, 3×3×3 k-mesh): from 5 s (bands at 1 k-point) to 14 s (bands at 49 k-points) on 4 vCPUs (Intel Xeon), summing to 27 s.", "r²SCAN+rVV10 single point with band energies (10 atoms, 3×3×3 k-mesh, bands at 190 k-points): 7 s on 16 vCPUs (AMD EPYC).", "Together these used 28 vCPU-minutes."]}}